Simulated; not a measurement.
{"material": "amorphous SiO₂/largely crystalline HfO₂ with an oxide layer of 50% Ra and 50% Zr", "family": "dipole layers between amorphous silica and largely crystalline hafnia", "design": {"dopant": "Zr", "codopant": "Ra", "share": 50}, "added_cations_1e14_per_cm2": {"Ra": 3.63, "Zr": 3.63}, "method": "Learned potentials made this structure. NEP89 quenched the two films, and PET-MAD relaxed them, and then, with every mass set to 25 u, melted the middle of the stack at 5000 K, held it at 3200 K for 4.5 ps, cooled it to 1400 K in 9 ps and then to 100 K, and relaxed it. r²SCAN at 500 eV (PAW, Γ point, dipole correction) then relaxed it for up to 12 steps, towards 0.12 eV/Å. Atoms tagged 0 stayed where the potentials put them, and those tagged 2 moved as one body. The undoped stacks' and crystalline oxides' values were calculated beforehand in the DFT code, with the same PAW files. A threshold shift is the vacuum step of a blank, which is the same stack with a layer of HfO₂, less this stack's.", "check_against_measurements": "This method missed its check: for six elements, differences between mean shifts were 0.32 V off, where 0.25 was allowed and predicting no change gives 0.44. That supports a large change's direction, and not its size. The other quantities are unchecked. No measured shift was compared for Ra. No measured shift was compared for Zr.", "limits": "There is no silicon channel, gate metal or fixed charge, and the layer was put at the interface by hand. The potentials have no explicit long-range electrostatics. PET-MAD's energies favour large dipoles more than r²SCAN's do, so it probably exaggerates differences between layers. The slab's free faces can set its gap. The melt's height is fixed by an assumed volume for each oxide, which the added thickness mostly repeats.", "note": "This is one small glass. Its step scatters from glass to glass by 0.6 to 1.2 V, depending on the layer, so only the mean of many is a prediction. A state's shares are as the DFT code divides it among the atoms, and another division would give other shares.", "zero_of_the_shifts": "The blank only adds HfO₂ to HfO₂, which should shift nothing, yet its vacuum step lies 0.26 ± 0.05 V from that of the stack with no layer, for an unknown cause. So the zero of these shifts is unsure by about that much, and those from the blank were mostly more negative than the measured ones.", "threshold_shift_of_all_cells_V": {"mean": -0.737, "standard_error": 0.071, "cells": 128, "mean_from_the_stack_with_no_layer": -0.472}, "r2SCAN": {"vacuum_step_hafnia_less_silica_eV": -0.429, "slab_gap_eV": 3.601, "highest_filled_state_shares": {"O": 0.94, "Si": 0.0, "Hf": 0.05, "Ra": 0.01, "Zr": 0.0}, "lowest_empty_state_shares": {"O": 0.5, "Si": 0.03, "Hf": 0.11, "Ra": 0.03, "Zr": 0.33}, "threshold_shift_V": -0.487, "largest_force_left_eV_per_angstrom": 0.042, "dopants": {"Ra": {"effective_coordination_number": 6.37, "oxygen_bond_angstrom": 2.802, "share_of_its_oxygens_on_Si": 0.13, "share_of_its_oxygens_on_Hf": 0.78}, "Zr": {"effective_coordination_number": 4.43, "oxygen_bond_angstrom": 2.034, "share_of_its_oxygens_on_Si": 0.53, "share_of_its_oxygens_on_Hf": 0.41}}, "Si_O_Si_bridges": 44, "oxygens_on_one_Si": 8, "O_O_bonds": 0}, "structure_from_the_learned_potentials": {"cell_angstrom": [10.5, 10.5, 30.0], "elements": "O O O O O O O O O O Si O O Si O Si O Si Si Si O O Si O Si Si O O O O O O O O O Si Si Si Si O O O O Si Si Si Si O O O O O O Si O Si Si Si O Si Si O O O Si O O O O O O O O O Hf O O Hf O O O O Hf Hf O Hf Hf O O O O O O O Hf Hf Hf O O O Hf O O O O Hf O O O O O Hf Hf O O O O Hf O O O Hf Hf O O Hf Hf O O O Hf O Hf O O Hf Hf O Hf O Hf O O O O Ra O O O O Ra Zr Zr O Zr O O Zr O O O Ra O Ra", "tags": "11111101011001100110110011000111111010000000110010101101010001010100000021221212222211112112111112211221111222121222221121212211222221111121221111111111111111111111", "positions_angstrom": [[1.907, 4.94, 12.002], [4.078, 6.35, 12.79], [9.618, 10.159, 10.985], [1.35, 0.481, 10.006], [9.998, 5.033, 11.033], [10.364, 4.109, 13.534], [4.453, 9.65, 6.848], [7.343, 0.656, 14.836], [8.537, 1.467, 6.399], [8.332, 7.023, 10.929], [3.487, 5.178, 11.834], [7.376, 3.233, 5.086], [0.946, 4.693, 7.088], [3.661, 2.326, 12.418], [5.758, 0.147, 10.647], [6.876, 3.673, 9.01], [5.668, 2.308, 6.611], [6.202, 0.767, 12.047], [1.61, 2.047, 10.319], [7.638, 4.477, 6.127], [7.534, 4.696, 10.069], [6.968, 2.121, 9.51], [7.037, 1.801, 5.872], [3.736, 7.984, 8.907], [8.098, 1.671, 13.756], [10.428, 10.299, 9.599], [4.227, 7.091, 6.5], [0.634, 2.072, 6.68], [2.06, 8.692, 6.982], [8.692, 6.245, 13.439], [4.212, 3.839, 12.449], [3.881, 5.621, 10.308], [6.814, 9.986, 12.729], [0.613, 2.69, 11.425], [9.789, 9.216, 17.087], [10.15, 5.696, 7.112], [8.168, 7.422, 12.515], [1.544, 3.213, 7.418], [5.978, 0.838, 9.259], [6.539, 0.26, 5.495], [0.088, 8.867, 8.814], [5.784, 6.479, 8.477], [7.687, 3.846, 7.625], [4.573, 2.698, 7.737], [5.018, 7.616, 12.442], [4.682, 6.879, 9.613], [0.469, 8.68, 7.232], [9.09, 5.178, 5.987], [5.314, 7.689, 10.869], [5.279, 3.87, 8.652], [4.301, 8.85, 13.246], [10.352, 9.984, 6.456], [3.107, 2.099, 10.933], [9.965, 10.0, 12.57], [9.738, 0.863, 8.587], [0.424, 4.202, 12.05], [5.798, 6.813, 6.87], [8.858, 5.667, 10.109], [4.536, 1.378, 8.693], [9.944, 0.983, 6.986], [3.575, 8.362, 7.318], [6.547, 7.555, 13.106], [6.461, 5.6, 6.041], [2.576, 1.848, 13.531], [6.073, 9.755, 6.711], [4.814, 1.232, 12.768], [9.519, 5.755, 8.605], [6.605, 8.215, 6.559], [3.15, 3.108, 7.077], [6.627, 10.364, 8.127], [1.504, 2.949, 9.005], [10.481, 7.232, 6.715], [4.672, 1.271, 23.096], [4.448, 1.047, 19.449], [1.17, 7.992, 24.486], [1.167, 9.246, 22.903], [8.275, 5.025, 19.406], [6.418, 5.407, 23.385], [3.04, 5.298, 21.321], [1.172, 6.52, 23.098], [6.418, 4.032, 24.856], [8.166, 9.248, 22.903], [9.919, 5.409, 23.386], [4.671, 2.74, 24.487], [6.009, 0.281, 21.308], [1.23, 1.116, 20.576], [8.344, 0.044, 16.522], [7.94, 7.578, 18.752], [8.169, 6.523, 23.096], [7.191, 5.869, 16.248], [4.72, 3.773, 19.672], [1.172, 3.994, 22.906], [5.16, 6.189, 18.542], [6.966, 2.545, 20.492], [3.117, 2.897, 18.734], [1.137, 8.29, 20.899], [4.586, 0.228, 17.458], [2.921, 1.592, 24.913], [2.919, 4.033, 24.864], [0.904, 9.614, 19.433], [8.58, 3.679, 20.848], [9.914, 1.594, 24.913], [2.921, 6.844, 24.914], [6.494, 5.373, 21.303], [9.814, 1.282, 16.896], [4.71, 6.17, 20.502], [2.615, 2.664, 20.777], [6.419, 9.284, 24.861], [8.17, 1.276, 23.087], [4.669, 6.522, 23.094], [10.364, 2.86, 20.489], [9.917, 0.158, 23.386], [5.048, 2.225, 21.0], [6.418, 6.841, 24.913], [9.919, 6.844, 24.912], [4.675, 9.247, 22.901], [4.666, 3.995, 22.905], [2.919, 0.158, 23.386], [2.827, 10.442, 21.271], [9.81, 5.297, 21.35], [1.168, 1.27, 23.103], [4.643, 9.399, 20.527], [4.671, 7.992, 24.485], [5.359, 9.103, 18.537], [2.92, 9.285, 24.855], [8.169, 2.742, 24.482], [8.011, 6.756, 20.65], [10.116, 0.296, 21.362], [8.169, 4.0, 22.9], [6.424, 1.591, 24.91], [8.168, 7.992, 24.487], [9.918, 4.035, 24.857], [6.422, 0.155, 23.385], [1.16, 6.541, 20.013], [1.536, 1.522, 18.585], [1.264, 4.594, 20.637], [0.96, 10.391, 17.476], [9.608, 7.951, 20.876], [1.169, 2.743, 24.49], [6.878, 0.723, 17.602], [2.92, 5.405, 23.39], [9.914, 9.285, 24.858], [2.879, 9.807, 17.574], [3.393, 7.845, 20.634], [6.116, 7.825, 20.772], [10.392, 6.729, 17.801], [1.538, 0.133, 15.486], [1.047, 9.797, 12.878], [9.049, 8.71, 12.989], [1.784, 4.335, 18.672], [8.154, 10.236, 19.948], [6.424, 7.373, 17.573], [2.655, 10.361, 13.992], [9.477, 0.85, 13.415], [8.553, 4.977, 14.902], [6.928, 8.793, 16.069], [8.12, 3.021, 14.624], [6.007, 9.489, 14.453], [7.266, 1.952, 12.374], [4.067, 2.234, 17.102], [9.925, 4.86, 16.2], [6.649, 3.546, 17.726], [4.462, 10.359, 15.36], [1.013, 2.95, 15.53]]}, "structure_after_r2SCAN": {"cell_angstrom": [10.5, 10.5, 30.0], "elements": "O O O O O O O O O O Si O O Si O Si O Si Si Si O O Si O Si Si O O O O O O O O O Si Si Si Si O O O O Si Si Si Si O O O O O O Si O Si Si Si O Si Si O O O Si O O O O O O O O O Hf O O Hf O O O O Hf Hf O Hf Hf O O O O O O O Hf Hf Hf O O O Hf O O O O Hf O O O O O Hf Hf O O O O Hf O O O Hf Hf O O Hf Hf O O O Hf O Hf O O Hf Hf O Hf O Hf O O O O Ra O O O O Ra Zr Zr O Zr O O Zr O O O Ra O Ra", "tags": "11111101011001100110110011000111111010000000110010101101010001010100000021221212222211112112111112211221111222121222221121212211222221111121221111111111111111111111", "positions_angstrom": [[1.946, 4.844, 11.955], [4.222, 6.162, 12.767], [9.839, 10.102, 11.049], [1.455, 0.432, 9.816], [10.042, 4.778, 10.973], [10.461, 3.861, 13.503], [4.453, 9.65, 6.848], [7.791, 0.127, 14.949], [8.537, 1.467, 6.399], [8.515, 6.89, 10.99], [3.531, 5.055, 11.802], [7.376, 3.233, 5.086], [0.946, 4.693, 7.088], [3.768, 2.14, 12.418], [5.974, 0.124, 10.657], [6.876, 3.673, 9.01], [5.668, 2.308, 6.611], [6.407, 0.587, 12.134], [1.722, 1.959, 10.268], [7.638, 4.477, 6.127], [7.544, 4.677, 10.069], [6.967, 2.128, 9.487], [7.037, 1.801, 5.872], [3.736, 7.984, 8.907], [8.437, 1.293, 13.952], [10.482, 10.297, 9.589], [4.227, 7.091, 6.5], [0.634, 2.072, 6.68], [2.06, 8.692, 6.982], [8.862, 6.052, 13.535], [4.227, 3.692, 12.387], [3.884, 5.587, 10.281], [6.842, 9.724, 12.777], [0.739, 2.514, 11.415], [10.162, 8.574, 17.198], [10.15, 5.696, 7.112], [8.371, 7.214, 12.59], [1.544, 3.213, 7.418], [5.978, 0.838, 9.259], [6.539, 0.26, 5.495], [0.088, 8.867, 8.814], [5.784, 6.479, 8.477], [7.687, 3.846, 7.625], [4.573, 2.698, 7.737], [5.177, 7.432, 12.463], [4.678, 6.865, 9.621], [0.469, 8.68, 7.232], [9.09, 5.178, 5.987], [5.357, 7.628, 10.879], [5.279, 3.87, 8.652], [4.488, 8.597, 13.363], [10.352, 9.984, 6.456], [3.199, 1.915, 10.926], [10.257, 9.781, 12.604], [9.738, 0.863, 8.587], [0.505, 4.019, 12.029], [5.798, 6.813, 6.87], [8.933, 5.553, 10.128], [4.536, 1.378, 8.693], [9.944, 0.983, 6.986], [3.575, 8.362, 7.318], [6.717, 7.287, 13.081], [6.461, 5.6, 6.041], [2.775, 1.583, 13.581], [6.073, 9.755, 6.711], [5.03, 1.183, 12.752], [9.519, 5.755, 8.605], [6.605, 8.215, 6.559], [3.15, 3.108, 7.077], [6.627, 10.364, 8.127], [1.504, 2.949, 9.005], [10.481, 7.232, 6.715], [5.093, 0.345, 23.338], [4.805, 0.304, 19.647], [1.591, 7.066, 24.728], [1.588, 8.32, 23.144], [8.712, 4.224, 19.598], [6.84, 4.481, 23.627], [3.445, 4.435, 21.568], [1.593, 5.594, 23.34], [6.839, 3.107, 25.098], [8.587, 8.322, 23.145], [10.341, 4.483, 23.627], [5.093, 1.814, 24.729], [6.392, -0.58, 21.535], [1.636, 0.297, 20.785], [8.732, -0.595, 16.664], [8.279, 6.834, 18.932], [8.59, 5.597, 23.337], [7.513, 5.314, 16.361], [5.104, 3.028, 19.956], [1.594, 3.069, 23.148], [5.616, 5.431, 18.734], [7.363, 1.707, 20.677], [3.507, 2.134, 18.997], [1.48, 7.575, 21.095], [5.024, -0.423, 17.651], [3.343, 0.667, 25.155], [3.34, 3.108, 25.106], [1.315, 8.788, 19.5], [8.949, 2.859, 21.05], [10.336, 0.668, 25.155], [3.343, 5.918, 25.155], [6.946, 4.506, 21.534], [10.186, 0.64, 17.069], [5.124, 5.271, 20.698], [3.016, 1.809, 21.023], [6.84, 8.358, 25.103], [8.591, 0.35, 23.329], [5.091, 5.597, 23.336], [10.712, 1.964, 20.751], [10.338, -0.768, 23.628], [5.465, 1.384, 21.221], [6.84, 5.916, 25.154], [10.341, 5.918, 25.153], [5.097, 8.321, 23.142], [5.088, 3.069, 23.146], [3.34, -0.768, 23.627], [3.201, 9.531, 21.476], [10.199, 4.437, 21.595], [1.59, 0.345, 23.344], [5.062, 8.51, 20.734], [5.092, 7.066, 24.727], [5.724, 8.388, 18.745], [3.341, 8.359, 25.096], [8.591, 1.816, 24.724], [8.394, 5.936, 20.813], [10.654, -0.762, 21.589], [8.591, 3.074, 23.142], [6.845, 0.665, 25.152], [8.59, 7.066, 24.728], [10.339, 3.11, 25.099], [6.843, -0.771, 23.627], [1.561, 5.766, 20.332], [1.919, 0.764, 18.804], [1.649, 3.829, 20.885], [1.369, 9.719, 17.606], [9.981, 7.119, 21.033], [1.591, 1.818, 24.732], [7.27, 0.043, 17.778], [3.342, 4.48, 23.632], [10.336, 8.359, 25.1], [3.296, 9.157, 17.584], [3.844, 6.958, 20.802], [6.524, 6.971, 20.982], [10.784, 6.091, 18.088], [1.893, -0.336, 15.585], [1.335, 9.522, 12.872], [9.259, 8.529, 12.993], [2.144, 3.555, 18.935], [8.553, 9.43, 20.169], [6.777, 6.711, 17.727], [2.952, 10.068, 14.049], [9.852, 0.594, 13.526], [8.9, 4.629, 14.926], [7.146, 8.248, 16.18], [8.509, 2.584, 14.904], [6.296, 9.109, 14.591], [7.575, 1.631, 12.594], [4.499, 1.578, 17.366], [10.349, 4.611, 16.111], [6.974, 2.926, 17.849], [4.827, 10.034, 15.467], [1.141, 2.428, 15.673]]}, "run_times": ["melt and quench of 2 cells with the learned potential PET-MAD, 64 runs (164 atoms): 1,951 to 5,797 s each on 4 vCPUs (AMD EPYC, Intel Xeon).", "r²SCAN relaxation, 128 runs (164 atoms): 260 to 1,866 s each on 16 vCPUs (AMD EPYC, Intel Xeon).", "HSE06 single point, 4 runs (164 atoms): 632 to 1,075 s each on 16 vCPUs (AMD EPYC, Intel Xeon)."]}